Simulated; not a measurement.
{"material": "amorphous SiO₂/largely crystalline HfO₂ with an oxide layer of 50% Hg and 50% Sn", "family": "dipole layers between amorphous silica and largely crystalline hafnia", "design": {"dopant": "Hg", "codopant": "Sn", "share": 50}, "added_cations_1e14_per_cm2": {"Hg": 3.63, "Sn": 3.63}, "method": "Learned potentials made this structure. NEP89 quenched the two films, and PET-MAD relaxed them, and then, with every mass set to 25 u, melted the middle of the stack at 5000 K, held it at 3200 K for 4.5 ps, cooled it to 1400 K in 9 ps and then to 100 K, and relaxed it. r²SCAN at 500 eV (PAW, Γ point, dipole correction) then relaxed it for up to 12 steps, towards 0.12 eV/Å. Atoms tagged 0 stayed where the potentials put them, and those tagged 2 moved as one body. The undoped stacks' and crystalline oxides' values were calculated beforehand in the DFT code, with the same PAW files. A threshold shift is the vacuum step of a blank, which is the same stack with a layer of HfO₂, less this stack's.", "check_against_measurements": "This method missed its check: for six elements, differences between mean shifts were 0.32 V off, where 0.25 was allowed and predicting no change gives 0.44. That supports a large change's direction, and not its size. The other quantities are unchecked. No measured shift was compared for Hg. No measured shift was compared for Sn.", "limits": "There is no silicon channel, gate metal or fixed charge, and the layer was put at the interface by hand. The potentials have no explicit long-range electrostatics. PET-MAD's energies favour large dipoles more than r²SCAN's do, so it probably exaggerates differences between layers. The slab's free faces can set its gap. The melt's height is fixed by an assumed volume for each oxide, which the added thickness mostly repeats.", "note": "This is one small glass. Its step scatters from glass to glass by 0.6 to 1.2 V, depending on the layer, so only the mean of many is a prediction. A state's shares are as the DFT code divides it among the atoms, and another division would give other shares.", "zero_of_the_shifts": "The blank only adds HfO₂ to HfO₂, which should shift nothing, yet its vacuum step lies 0.26 ± 0.05 V from that of the stack with no layer, for an unknown cause. So the zero of these shifts is unsure by about that much, and those from the blank were mostly more negative than the measured ones.", "threshold_shift_of_all_cells_V": {"mean": -0.387, "standard_error": 0.074, "cells": 104, "mean_from_the_stack_with_no_layer": -0.126}, "r2SCAN": {"vacuum_step_hafnia_less_silica_eV": -0.58, "slab_gap_eV": 2.388, "highest_filled_state_shares": {"O": 0.93, "Si": 0.0, "Hf": 0.05, "Hg": 0.02, "Sn": 0.0}, "lowest_empty_state_shares": {"O": 0.53, "Si": 0.02, "Hf": 0.04, "Hg": 0.35, "Sn": 0.05}, "threshold_shift_V": -0.94, "largest_force_left_eV_per_angstrom": 0.093, "dopants": {"Hg": {"effective_coordination_number": 2.28, "oxygen_bond_angstrom": 2.055, "share_of_its_oxygens_on_Si": 0.3, "share_of_its_oxygens_on_Hf": 0.5}, "Sn": {"effective_coordination_number": 4.51, "oxygen_bond_angstrom": 1.995, "share_of_its_oxygens_on_Si": 0.18, "share_of_its_oxygens_on_Hf": 0.71}}, "Si_O_Si_bridges": 43, "oxygens_on_one_Si": 10, "O_O_bonds": 0}, "structure_from_the_learned_potentials": {"cell_angstrom": [10.5, 10.5, 29.0], "elements": "O Si O Si O O O Si O O Si Si O O Si Si O Si O Si O O O O O O Si O O Si Si O Si O O O O O O O O O Si O Si Si Si Si O O O O O O O O Si Si O O O O Si Si O O Si O O O O Si O O Hf O Hf O O O O O O O Hf Hf O Hf O O O O O O O O O O O Hf O Hf O O O Hf Hf O Hf O Hf O O O O Hf O O O O O Hf Hf Hf O Hf O Hf O O O O O Hf Hf O Hf Hf Hf O Hf O Hf O O Hg Hg O O Hg O Sn O Sn O O Sn O O O Hg O Sn O", "tags": "10011010111001110001011000111001110010000001100101111000100010110011111012112111111111122212211122222221211122212221212122211111222121122221112211111111111111111111", "positions_angstrom": [[5.905, 1.601, 12.258], [8.084, 5.656, 6.496], [2.458, 1.23, 7.692], [4.308, 1.43, 12.848], [4.144, 6.161, 9.823], [4.621, 7.228, 5.401], [2.396, 3.086, 9.754], [8.967, 0.831, 7.08], [4.035, 7.257, 12.172], [5.982, 8.342, 10.631], [2.206, 3.386, 11.345], [7.81, 8.662, 6.697], [7.625, 8.585, 8.33], [8.504, 6.287, 10.519], [3.177, 6.35, 11.109], [6.673, 9.313, 9.524], [8.011, 5.58, 8.124], [2.859, 3.557, 5.663], [8.404, 7.239, 6.169], [8.142, 6.348, 12.066], [5.014, 1.647, 7.139], [8.436, 4.966, 12.826], [8.728, 10.167, 13.242], [6.356, 9.006, 6.065], [0.539, 3.223, 7.86], [4.599, 8.04, 7.864], [6.952, 1.473, 10.995], [9.533, 3.967, 9.782], [6.496, 6.415, 12.255], [5.016, 5.669, 5.815], [3.93, 6.607, 8.29], [7.373, 10.461, 10.483], [1.234, 7.387, 9.124], [2.691, 4.919, 11.681], [9.648, 1.973, 6.132], [4.716, 5.544, 7.393], [0.252, 1.218, 10.392], [10.43, 6.488, 8.848], [6.643, 5.344, 5.731], [5.637, 10.237, 8.654], [2.336, 6.854, 8.048], [2.965, 3.714, 7.274], [6.07, 1.26, 8.286], [8.406, 2.208, 11.28], [5.6, 7.801, 12.143], [10.417, 3.417, 6.342], [4.815, 8.59, 6.335], [8.833, 3.538, 18.886], [9.85, 0.458, 8.375], [9.83, 9.36, 10.841], [8.784, 7.692, 12.676], [1.866, 3.108, 16.469], [1.854, 7.167, 10.627], [3.967, 4.629, 5.068], [7.546, 1.38, 7.638], [0.984, 8.976, 8.94], [9.64, 9.082, 12.453], [3.644, 0.997, 6.55], [3.87, 9.921, 6.12], [9.304, 4.615, 6.111], [3.161, 2.395, 12.155], [1.226, 3.705, 5.359], [9.172, 5.501, 9.293], [9.91, 2.653, 10.757], [8.76, 9.914, 6.292], [3.258, 1.998, 5.303], [0.014, 10.22, 9.639], [4.011, 10.431, 12.239], [6.162, 2.108, 9.682], [0.608, 3.277, 11.708], [4.985, 3.83, 13.446], [2.073, 2.758, 8.227], [2.28, 6.19, 15.168], [3.29, 9.071, 22.11], [7.748, 5.704, 16.744], [8.548, 7.617, 20.26], [1.538, 7.957, 22.396], [1.54, 7.75, 20.19], [10.342, 7.774, 18.212], [5.057, 2.415, 20.345], [10.334, 10.34, 18.089], [8.822, 5.048, 19.51], [1.568, 5.178, 20.108], [0.573, 5.397, 17.841], [3.286, 1.032, 19.857], [3.34, 6.356, 19.807], [4.876, 10.387, 19.978], [10.289, 0.044, 23.498], [8.537, 4.142, 23.925], [5.036, 4.141, 23.932], [3.24, 7.822, 18.293], [8.54, 1.336, 23.874], [1.54, 9.396, 23.922], [5.016, 5.126, 20.264], [6.54, 0.549, 15.477], [1.573, 2.435, 20.256], [10.288, 9.072, 22.109], [8.537, 9.394, 23.924], [5.038, 6.584, 23.875], [3.29, 5.291, 23.501], [10.285, 1.294, 21.914], [3.29, 0.041, 23.501], [1.535, 6.585, 23.867], [8.354, 2.542, 20.122], [1.534, 1.337, 23.871], [10.342, 1.041, 19.746], [10.448, 6.408, 19.747], [6.756, 9.905, 18.253], [6.788, 0.042, 23.501], [3.291, 3.822, 22.11], [8.537, 2.706, 22.399], [8.566, 10.474, 19.873], [6.784, 3.822, 22.111], [3.29, 1.295, 21.919], [5.039, 9.392, 23.928], [1.682, 3.772, 18.471], [6.783, 6.545, 21.919], [3.368, 2.438, 18.436], [6.786, 9.073, 22.109], [1.593, 10.408, 19.912], [10.288, 6.544, 21.914], [8.537, 7.957, 22.398], [6.787, 5.29, 23.503], [1.524, 9.094, 18.284], [9.365, 6.179, 15.721], [8.615, 9.039, 18.212], [7.472, 7.264, 17.994], [7.424, 9.586, 14.611], [1.541, 4.143, 23.924], [3.29, 6.545, 21.917], [5.042, 1.335, 23.877], [8.225, 3.677, 17.361], [8.54, 6.583, 23.868], [4.993, 3.744, 18.751], [6.736, 6.406, 19.797], [10.289, 3.82, 22.109], [5.038, 7.954, 22.4], [1.54, 2.706, 22.397], [10.289, 5.291, 23.498], [4.936, 3.091, 16.468], [6.655, 0.83, 19.811], [5.16, 7.607, 20.209], [5.037, 2.704, 22.401], [6.787, 1.296, 21.917], [8.4, 9.01, 16.18], [3.578, 4.798, 14.521], [2.266, 9.677, 12.741], [3.9, 1.339, 14.441], [7.715, 3.077, 14.806], [5.004, 8.896, 17.975], [1.424, 8.47, 16.287], [6.793, 4.475, 13.811], [5.978, 8.66, 13.454], [0.649, 6.634, 16.268], [6.481, 5.776, 15.283], [0.551, 8.838, 13.184], [6.797, 2.299, 16.324], [6.357, 5.113, 18.205], [10.262, 2.787, 18.582], [2.953, 0.111, 17.487], [3.599, 8.086, 15.56], [6.415, 2.088, 18.272], [3.318, 1.804, 16.341], [3.385, 4.969, 18.291]]}, "structure_after_r2SCAN": {"cell_angstrom": [10.5, 10.5, 29.0], "elements": "O Si O Si O O O Si O O Si Si O O Si Si O Si O Si O O O O O O Si O O Si Si O Si O O O O O O O O O Si O Si Si Si Si O O O O O O O O Si Si O O O O Si Si O O Si O O O O Si O O Hf O Hf O O O O O O O Hf Hf O Hf O O O O O O O O O O O Hf O Hf O O O Hf Hf O Hf O Hf O O O O Hf O O O O O Hf Hf Hf O Hf O Hf O O O O O Hf Hf O Hf Hf Hf O Hf O Hf O O Hg Hg O O Hg O Sn O Sn O O Sn O O O Hg O Sn O", "tags": "10011010111001110001011000111001110010000001100101111000100010110011111012112111111111122212211122222221211122212221212122211111222121122221112211111111111111111111", "positions_angstrom": [[6.032, 1.455, 12.146], [8.084, 5.656, 6.496], [2.458, 1.23, 7.692], [4.451, 1.296, 12.618], [4.159, 6.149, 9.811], [4.621, 7.228, 5.401], [2.432, 3.057, 9.751], [8.967, 0.831, 7.08], [4.044, 7.262, 12.108], [6.028, 8.4, 10.655], [2.286, 3.347, 11.347], [7.81, 8.662, 6.697], [7.625, 8.585, 8.33], [8.515, 6.415, 10.472], [3.18, 6.322, 11.086], [6.7, 9.325, 9.498], [8.011, 5.58, 8.124], [2.859, 3.557, 5.663], [8.404, 7.239, 6.169], [8.155, 6.367, 12.02], [5.014, 1.647, 7.139], [8.576, 4.954, 12.614], [8.911, 10.191, 13.148], [6.356, 9.006, 6.065], [0.539, 3.223, 7.86], [4.599, 8.04, 7.864], [7.064, 1.46, 10.897], [9.589, 4.022, 9.815], [6.534, 6.437, 12.227], [5.016, 5.669, 5.815], [3.93, 6.607, 8.29], [7.489, 10.469, 10.369], [1.231, 7.385, 9.114], [2.762, 4.882, 11.667], [9.648, 1.973, 6.132], [4.716, 5.544, 7.393], [0.304, 1.206, 10.375], [10.43, 6.488, 8.848], [6.643, 5.344, 5.731], [5.637, 10.237, 8.654], [2.336, 6.854, 8.048], [2.965, 3.714, 7.274], [6.07, 1.26, 8.286], [8.479, 2.216, 11.225], [5.608, 7.763, 12.098], [10.417, 3.417, 6.342], [4.815, 8.59, 6.335], [9.775, 3.501, 18.434], [9.85, 0.458, 8.375], [9.822, 9.32, 10.76], [8.738, 7.745, 12.7], [2.794, 3.154, 16.075], [1.852, 7.13, 10.613], [3.967, 4.629, 5.068], [7.546, 1.38, 7.638], [0.984, 8.976, 8.94], [9.728, 9.046, 12.356], [3.644, 0.997, 6.55], [3.87, 9.921, 6.12], [9.304, 4.615, 6.111], [3.289, 2.378, 12.147], [1.226, 3.705, 5.359], [9.168, 5.532, 9.3], [9.985, 2.672, 10.746], [8.76, 9.914, 6.292], [3.258, 1.998, 5.303], [0.034, 10.222, 9.613], [4.028, 10.402, 11.849], [6.201, 2.129, 9.656], [0.693, 3.236, 11.711], [5.359, 3.71, 13.238], [2.073, 2.758, 8.227], [2.834, 6.355, 14.63], [4.235, 9.096, 21.708], [8.641, 5.615, 16.411], [9.516, 7.637, 19.809], [2.483, 7.982, 21.993], [2.462, 7.768, 19.745], [11.289, 7.76, 17.734], [5.977, 2.423, 19.954], [11.232, 10.299, 17.758], [9.804, 5.032, 19.013], [2.501, 5.191, 19.708], [1.507, 5.408, 17.424], [4.205, 1.04, 19.479], [4.268, 6.375, 19.393], [5.782, 10.388, 19.642], [11.234, 0.069, 23.096], [9.482, 4.167, 23.522], [5.981, 4.166, 23.53], [4.159, 7.817, 17.832], [9.485, 1.361, 23.471], [2.485, 9.421, 23.52], [5.916, 5.14, 19.878], [6.98, 0.332, 15.378], [2.511, 2.452, 19.845], [11.232, 9.096, 21.707], [9.482, 9.418, 23.522], [5.983, 6.609, 23.472], [4.234, 5.316, 23.098], [11.23, 1.319, 21.512], [4.235, 0.066, 23.099], [2.48, 6.61, 23.465], [9.317, 2.544, 19.703], [2.479, 1.362, 23.469], [11.262, 1.056, 19.378], [11.391, 6.392, 19.337], [7.671, 9.846, 17.987], [7.733, 0.067, 23.098], [4.236, 3.847, 21.707], [9.481, 2.731, 21.996], [9.493, 10.47, 19.544], [7.729, 3.848, 21.709], [4.235, 1.32, 21.516], [5.984, 9.417, 23.526], [2.603, 3.796, 18.076], [7.728, 6.57, 21.516], [4.295, 2.451, 18.043], [7.731, 9.098, 21.706], [2.505, 10.411, 19.578], [11.233, 6.569, 21.512], [9.482, 7.982, 21.996], [7.732, 5.316, 23.1], [2.472, 9.128, 17.969], [10.164, 6.256, 15.348], [9.519, 9.0, 17.961], [8.345, 7.211, 17.617], [7.84, 9.338, 14.55], [2.486, 4.168, 23.522], [4.234, 6.57, 21.515], [5.986, 1.36, 23.474], [9.158, 3.555, 16.896], [9.484, 6.608, 23.466], [5.911, 3.746, 18.39], [7.651, 6.378, 19.426], [11.234, 3.845, 21.707], [5.983, 7.98, 21.997], [2.485, 2.731, 21.995], [11.234, 5.316, 23.095], [5.854, 2.998, 16.033], [7.566, 0.801, 19.491], [6.095, 7.61, 19.792], [5.982, 2.729, 21.999], [7.732, 1.322, 21.514], [9.138, 9.039, 15.892], [4.012, 4.801, 14.267], [2.285, 9.664, 12.398], [4.273, 1.005, 14.205], [8.34, 2.748, 14.345], [5.908, 8.889, 17.658], [2.34, 8.62, 15.865], [7.158, 4.185, 13.753], [5.856, 8.584, 13.527], [1.426, 6.749, 15.929], [7.228, 5.642, 15.087], [0.666, 8.71, 12.979], [7.658, 2.08, 16.027], [7.394, 4.974, 17.936], [11.214, 2.764, 18.154], [3.836, 0.124, 17.228], [4.088, 8.538, 14.776], [7.318, 2.038, 17.943], [4.184, 1.778, 16.04], [4.331, 4.982, 17.892]]}, "run_times": ["melt and quench of 2 cells with the learned potential PET-MAD, 64 runs (164 atoms): 2,399 to 5,592 s each on 4 vCPUs (AMD EPYC, Intel Xeon).", "r²SCAN relaxation, 123 runs (164 atoms): 128 to 1,615 s each on 16 vCPUs (AMD EPYC, Intel Xeon).", "HSE06 single point, 4 runs (164 atoms): 412 to 1,012 s each on 16 vCPUs (AMD EPYC, Intel Xeon)."]}